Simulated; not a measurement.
{"formula": "MgRh2IrO6", "space_group": "R3", "property": "a calculation that gave no result", "of": {"calculation": "magnetocrystalline anisotropy", "settings": {"functional": "r2SCAN", "self-consistent": false}}, "method": {"name": "magnetocrystalline anisotropy, for the crystal as relaxed in r²SCAN", "program": "dft"}, "notes": ["The remaining notes are on the crystal's structure and ground state.", "With spin–orbit coupling a gap in r²SCAN is usually too narrow, so it needn't be nearer the real one than the gap without.", "The magnetic orders were compared without spin–orbit coupling, which is strong on Ir, and can change which is lowest.", "r²SCAN can choose the wrong magnetic order, or give one to a crystal that really has none."], "caution": "The crystal's structure or ground state is in some doubt; see the notes after the results.", "structure": {"cell": {"a": 5.166, "c": 13.683}, "sites": [["Mg", "3a", 0, 0, 0], ["Rh", "3a", 0, 0, 0.2], ["Rh", "3a", 0, 0, 0.7048], ["Ir", "3a", 0, 0, 0.511], ["O", "9b", 0.0069, 0.3135, 0.1061], ["O", "9b", 0.0289, 0.6674, 0.2701]], "relaxed_in": "r²SCAN", "starting_structure": "a calculated one from the Alexandria database"}, "ground_state": {"method": "r²SCAN", "program": "dft", "energy_above_hull_meV_per_atom": 65, "magnetic_order": "antiferromagnetic"}, "notes_on_the_results": {"notes": ["The anisotropy is not settled, since the spins' response to spin–orbit coupling could not be solved in second variation. Self-consistent runs, which don't need that response, weren't made.", "The remaining notes are on the crystal's structure and ground state.", "Without a U, the gap in r²SCAN of a compound with moments on an open d shell can be several times too narrow."]}, "run_times": {"this_calculation": ["r²SCAN single point with force-theorem magnetic anisotropy, stopped by an error (20 atoms, 81 k-points, spin-polarised): 42 s on 16 vCPUs (AMD EPYC).", "r²SCAN single point (20 atoms, 81 k-points, spin-polarised): 43 s on 4 vCPUs (AMD EPYC).", "pymatgen, Ewald sums of magnetic dipoles: 1 s on 4 vCPUs (AMD EPYC).", "Together these used 14 vCPU-minutes."]}}